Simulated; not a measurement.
{"formula": "NaCrSi2O6", "space_group": "C2/c", "property": "relaxed structure and ground state", "method": {"name": "B3LYP", "program": "dft", "in_general": "The crystal is relaxed with density functional theory in a plane-wave PAW code, using B3LYP, a hybrid functional that was fitted to molecules, with a fifth of exact exchange, with spin. DFT starts from a learned potential's guess (PET-MAD or PET-OMat) where that lies near the starting structure, and from the starting structure too where the guess goes far. A few collinear magnetic orders are tried wherever a moment survives, and the relaxation keeps the starting symmetry unless such an order lowers it. All this is at 0 K, for perfectly ordered crystals, without zero-point energy, spin–orbit coupling, a Hubbard U or long-range dispersion forces. Here r²SCAN relaxes each crystal first and searches its magnetic orders. B3LYP then relaxes it again on a coarser k-mesh, and its energy is corrected to the usual mesh by the change that r²SCAN shows between the two. In HSE06, where we tested it, that leaves an error of about 2 meV per atom in an insulator, and up to 20 in a metal. Where both functionals give a crystal no moments and a gap of over 0.15 eV, and r²SCAN shows that the coarser mesh displaces its structure, that is corrected in the same way."}, "values": {"volume_Å3_per_atom": 10.77, "density_g_per_cm3": 3.5, "formation_energy_eV_per_atom": -2.776, "band_gap_eV": 4.87, "least_direct_gap_eV": 5.01, "magnetic_order": "ferromagnetic", "net_spin_moment_μB_per_formula_unit": 3.0, "largest_atomic_spin_moment_μB": 2.43}, "structure": {"cell": {"a": 9.683, "b": 8.78, "c": 5.331, "beta": 108.15}, "sites": [["Na", "4e", 0, 0.2046, 0.25], ["Cr", "4e", 0, 0.5939, 0.25], ["Si", "8f", 0.2072, 0.0906, 0.7628], ["O", "8f", 0.1147, 0.4213, 0.137], ["O", "8f", 0.1379, 0.2565, 0.6989], ["O", "8f", 0.1485, 0.0046, 0.9829]], "relaxed_in": "B3LYP", "starting_structure": "a measured one from the Crystallography Open Database", "before_relaxation": {"space_group": "C2/c", "cell": {"a": 9.572, "b": 8.709, "c": 5.268, "beta": 107.5}, "sites": [["Na", "4e", 0, 0.2001, 0.25], ["Cr", "4e", 0, 0.5923, 0.25], ["Si", "8f", 0.2074, 0.0918, 0.7657], ["O", "8f", 0.1137, 0.4216, 0.1366], ["O", "8f", 0.1395, 0.2589, 0.6967], ["O", "8f", 0.1471, 0.0095, 0.9908]]}}, "measured": ["Measured at an unlisted temperature: a = 9.572 Å, b = 8.709 Å, c = 5.268 Å and β = 107.50° (Origlieri et al., American Mineralogist 88, 1025, 2003; COD 9003044). The relaxed volume is 2.8% larger. In the measured cell, the relaxed fractional coordinates put every atom within 0.07 Å of its measured place."], "notes_on_the_results": {"notes": ["Relaxed NaCrSi₂O₆: space group C2/c, 20 atoms in the primitive cell, 10.77 Å³ per atom, 3.50 g/cm³", "Neighbours: Na has 8 O (6 at 2.37 to 2.42 and 2 at 2.91 Å) [2 more O at 3.45 Å]. Cr has 6 O (2 at 1.95, 2 at 2.02 and 2 at 2.08 Å) [CrO₆ octahedron, angles 80 to 95°]. Si has 4 O (1 at 1.60, 2 at 1.64 and 1 at 1.65 Å) [SiO₄ tetrahedron, angles 105 to 117°]. O1 has 1 Si at 1.64 Å, 2 Cr at 2.02 and 2.08 Å and 1 Na at 2.37 Å. O2 has 1 Si at 1.60 Å, 1 Cr at 1.95 Å (Si–O–Cr 148°) and 1 Na at 2.39 Å. O3 has 2 Si at 1.64 and 1.65 Å (142° apart) and 2 Na at 2.42 and 2.91 Å. The shortest Na–Si distance is 3.01 Å, Si–Si 3.10 Å, Cr–Cr 3.13 Å, Cr–Si 3.19 Å and Na–Cr 3.20 Å.", "Formation energy: −2.776 eV per atom, from bcc Na (space group Im-3m), antiferromagnetic bcc Cr (space group Im-3m), Si (space group Fd-3m) and O₂ molecules.", "Magnetism: undecided, since B3LYP can't rank its best parallel and opposed orders. The results here are for the one that is ferromagnetic, with a net moment of 3.00 μB per formula unit (μ₀M = 0.325 T). The moments within atomic spheres, whose radii are about 0.4 of each atom's shortest bond and so grow with it, are Cr 2.43 μB. r²SCAN searched the magnetic orders from 11 collinear starts, and its best with opposed spins was then relaxed in B3LYP too. In B3LYP that lies 0.1 meV per Cr above parallel spins, which is too little to rank them. In r²SCAN itself, the best order with opposed spins lies 0.3 meV per Cr above parallel spins.", "r²SCAN had relaxed the crystal to 10.50 Å³ per atom.", "Band gap (B3LYP): 4.87 eV, indirect, from the zone-boundary point k = (0.5, 0.5, 0) to a point near k = (0.03, 0, −0.44). Both edges belong to the majority spin. The least direct gap within one spin is 5.01 eV, at the zone-boundary point k = (0.5, 0.5, 0). On this structure r²SCAN's gap is 2.79 eV, and its least direct gap within one spin is 2.87 eV. Here k is in the reciprocal axes of the conventional cell."]}, "run_times": {"this_calculation": ["r²SCAN single point, 7 runs (20 atoms): from 4 s (32 k-points, light settings) to 10 s (32 k-points, spin-polarised) on 4 vCPUs, summing to 48 s.", "r²SCAN single point, 14 runs (spin-polarised): from 5 s (40 atoms, 16 k-points, light settings) to 38 s (40 atoms, 96 k-points) on 16 vCPUs, summing to 3.3 min.", "r²SCAN relaxation (20 atoms, 45 k-points, spin-polarised, 6 steps): 8 s on 16 vCPUs (AMD EPYC).", "B3LYP single point, 2 runs (spin-polarised): 24 s (20 atoms, 32 k-points) and 3.1 min (40 atoms, 16 k-points) on 16 vCPUs (AMD EPYC).", "PBEsol+U single point, 2 runs (spin-polarised): 11 s (20 atoms, 12 k-points) and 20 s (40 atoms, 6 k-points) on 4 vCPUs (Intel Xeon).", "B3LYP single point, 2 runs (spin-polarised): 2.1 min (20 atoms, 32 k-points) and 7.1 min (40 atoms, 16 k-points) on 16 vCPUs (Intel Xeon).", "B3LYP relaxation, 2 runs (spin-polarised): 2.4 min (20 atoms, 32 k-points, 7 steps) and 2.8 min (40 atoms, 16 k-points, 6 steps) on 16 vCPUs (AMD EPYC).", "r²SCAN single point with band energies, 3 runs (20 atoms, 175 k-points, spin-polarised): from 13 s (bands at 68 k-points) to 65 s (bands at 107 k-points) on 16 vCPUs, summing to 97 s.", "B3LYP single point with band energies (20 atoms, 36 k-points, bands at 3 k-points, spin-polarised): 29 s on 16 vCPUs (AMD EPYC).", "Together these used 6.3 vCPU-hours."]}}